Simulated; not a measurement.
{"formula": "PtS", "space_group": "P4_2/m", "property": "point defect", "of": {"defect": "Br on S's site"}, "method": {"name": "r²SCAN supercell at one k-point, searched from several starting structures in PBEsol, corrected for its size, and set against HSE06's band edges", "program": "VASP 6.6.1, with our DFT code for the band edges and the permittivity, and pydefect 0.10.1 for the correction", "known_error": "Twenty donors' levels were 0.15 eV from measured ones on average, but the seven deeper than 0.1 eV were 0.4 off and the worst 1.4; formation energies were 0.5 eV off for Schottky and Frenkel pairs, nearly all in halides, and a like calculation of neutral oxygen vacancies was 0.8 eV off."}, "notes": ["Charges from +1 to −1 were calculated, in a supercell of 64 atoms whose images lie 11.3 Å apart. There, at one mean-value k-point, away from Γ, VASP relaxed eight defect structures with PBEsol, and then, with r²SCAN, the best at each charge that the defect held. A relaxation stops, often at its first step in the second functional, once it is predicted to gain under 4 meV more in the first or 8 meV in the second, and that gain is counted. One that runs out of steps may have up to 50 meV left. The size correction (after Kumagai and Oba) uses a static permittivity of 15.3 to 15.9 by axis, from our DFT code's perturbation theory with r²SCAN. That functional gives this crystal a direct gap of only 0.54 eV, so the permittivity is a rough one, from a coarse k-mesh that avoids the points of high symmetry.", "Br₂ is taken as no richer than at 1000 K and 1 bar, and all else is at 0 K.", "Only the nearest neighbours are listed, so longer bonds may be left out.", "The remaining notes are on the crystal's structure and ground state.", "A real form can lie above another if it is made at high pressure or temperature. DFT can also misrank two forms, as r²SCAN puts rutile above anatase, and hcp Co above bcc."], "caution": "Some of these results are doubtful; see the notes after them.", "structure": {"cell": {"a": 6.45, "c": 6.616}, "sites": [["Pt", "2c", 0, 0.5, 0], ["Pt", "2e", 0, 0, 0.25], ["Pt", "4j", 0.4709, 0.2556, 0], ["S", "8k", 0.1937, 0.3072, 0.2269]], "relaxed_in": "r²SCAN", "starting_structure": "a calculated one from the Materials Project"}, "values": {"host_band_gap_eV": 1.25, "stable_charges": [1, 0], "transition_levels": [{"charges": "+1/0", "above_valence_band_eV": 1.21, "below_conduction_band_eV": 0.04, "kind": "shallow donor"}], "formation_energy_with_fermi_level_at_valence_band_top_eV": {"+1": 1.1, "0": 2.31}, "formation_energy_with_fermi_level_in_mid_gap_eV": 1.73, "growth_for_these_energies": {"favours_the_defect": "most", "chemical_potentials_from_elements_at_0_K_eV": {"Br": -1.08, "S": -1.02}, "in_equilibrium_with": ["Br₂ gas at 1000 K and 1 bar", "elemental Pt"]}}, "ground_state": {"method": "r²SCAN", "program": "our DFT code", "energy_above_hull_meV_per_atom": 36, "magnetic_order": "none"}, "notes_on_the_results": {"notes": ["Aligned by the mean electrostatic potential, HSE06's valence-band top lies 0.56 eV below r²SCAN's, and its conduction-band bottom 0.30 eV above r²SCAN's, whose gap is 0.39 eV with the supercell's settings. These values leave out spin–orbit coupling, which narrows the ground state's gap by 0.07 eV. Unless it is said below, a deep level stays put while those edges move, so its depth changes by that edge's shift.", "The level (+1/0) is shallow: no deeper state of its electron was found by a search that began in PBEsol, and a hydrogen-like model with a calculated band mass of 0.69 free-electron masses binds it by roughly 0.039 eV.", "At a charge of +1, it has 4 Pt at 2.46 to 2.50 Å, where S had 4 Pt at 2.32 to 2.36 Å.", "This method can miss carriers that trap themselves on low-spin Co in its oxides, so it may miss one on Pt here, and a shallow level may in truth be deep. At a charge of −1 the extra electrons spread widely from each of the search's usual starting structures that settled in PBEsol, whose conduction band lies too low. So four distorted starting structures were relaxed again at a k-point where that band lies 0.26 eV higher. None gave a settled structure with those electrons localised in the gap. A DX centre isn't ruled out.", "The remaining notes are on the crystal's structure and ground state.", "The crystal lies 36 meV per atom above another structure of this formula, a measured one (COD 1011334) in space group P4_2/mmc.", "In r²SCAN, a gap as narrow as this crystal's is often half the real one, or less."]}, "run_times": {"this_property": ["Our DFT code, r²SCAN single point (16 atoms, 36 k-points): 6 s on 4 vCPUs (AMD EPYC).", "Our DFT code, HSE06 single point with band energies (16 atoms, 54 k-points, bands at 5 k-points): 1.7 min on 16 vCPUs (AMD EPYC).", "Our DFT code, r²SCAN single point with band energies (16 atoms, 5×5×5 k-mesh, bands at 4 k-points): 14 s on 4 vCPUs (AMD EPYC).", "Our DFT code, r²SCAN DFPT permittivity and Born charges with their ground state (16 atoms, 32 k-points): 2.5 min on 16 vCPUs (AMD EPYC).", "Our DFT code, r²SCAN DFPT Γ-point phonons with their ground state (16 atoms, 32 k-points): 10 min on 16 vCPUs (AMD EPYC).", "pydefect, finite-size charge corrections, 7 runs: 1 to 2 s each on 4 vCPUs, summing to 11 s.", "Its runs, timed or not, include those on the perfect crystal, and any on an element, but not those behind its hull of competing phases."]}}